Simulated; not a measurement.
{"formula": "Y7Rh3", "space_group": "P6_3mc", "property": "barrier to an atom's migration", "of": {"atom": "Y", "mechanism": "vacancy", "path": "the easiest that leads in all three directions"}, "method": {"name": "r²SCAN in a supercell, on paths from nudged elastic bands in the learned potential PET-OMat", "program": "The DFT code, with UPET 0.3.1 and ASE 3.30 for the paths", "known_error": "For vacancies in eight pure metals in our tests, plain r²SCAN missed measured barriers by 0.12 eV on average."}, "notes": ["The barrier is the least energy, above the lowest form of one isolated vacancy, at which the hops that were found join into one network in three directions. The energy to make the vacancy, its binding to other defects, and zero-point motion are left out.", "The supercell has 60 atoms and repeats every 11.6 Å, with the crystal's lattice held. The vacancy is neutral, since the crystal is a metal.", "The potential's own figures and the size corrections come from structures that the learned potential PET-OMat relaxed and DFT didn't. The potential was trained on PBE.", "Only hops between Y's own sites were tried, though in an alloy a path through another element's may be lower.", "Each energy has its own size correction, for the strain between the defect and its periodic copies, which the potential finds in a cell of 240 atoms.", "PET-OMat takes no spins as input, and learned mostly from parallel ones.", "An element's sites are numbered in the order in which the structure lists them.", "The search follows a limited number of forms and hops, and can miss a lower path.", "Fixed settings of the search for hops, unless a run says otherwise: BFGS relaxes the defect's forms to 0.015 eV/Å or for 150 steps, whichever comes first. Each hop is first relaxed halfway along, in up to 5 of the roomiest ways past the atoms in between. Only hops that may bear on a barrier, and a few more, get a band, by one of those ways. Another way gets one only if its middle lies below that band's top, so a lower way can be missed. A band starts with 5 to 9 images between its ends, and has springs of 1 eV/Å² and the improved tangent. FIRE moves it to 0.3 eV/Å or for 25 steps, and then, with its top image climbing and looser limits for the others, to 0.04 eV/Å or for 80 steps. A band that passes a resting place is split there. A top image that hasn't settled is then moved on its own, by BFGS. A hop is given up if its ends relax to other places, if over 0.12 eV/Å is left on its top image, or if an atom jumps over 2.2 Å between images. In a larger cell BFGS relaxes each form and saddle to 0.01 eV/Å or for 110 steps, with a saddle kept from moving along its unstable mode, or along its band if none is found. It counts as lost there if its fastest atom's distance to one of its 4 nearest neighbours changes by over 0.3 Å. Any band still running 120 minutes into the search is stopped, and so is any relaxation at 180 minutes.", "Fixed settings of the denser bands in PET-OMat: up to 12 hops that still have no saddle, and may decide the easiest path or the barrier that was asked for, get such bands from two starts, and keep the lower. Those have 7 to 35 images between their ends, whatever number the run has set, and springs of 5 eV/Å². FIRE moves them whole for up to 250 steps, and only then do their top images climb, by BFGS. They are given up 220 minutes into the search, and in this potential the search's other two limits on time are 180 minutes longer than usual.", "Fixed settings of DFT's correction of a hop: it takes up to 10 quasi-Newton steps, which start from the potential's force constants and move no atom over 0.2 Å. They end once the next is predicted to change the energy by under 0.02 eV, or 0.06 after the last that is allowed, and that change is added. A saddle whose first forces reach 0.15 eV/Å (rms) is also tested by a step off it, if any step is left.", "The remaining notes are on the crystal's structure and ground state.", "A real form can lie above another if it is made at high pressure or temperature. DFT can also misrank two forms, as r²SCAN puts rutile above anatase, and hcp Co above bcc."], "caution": "The crystal's structure or ground state is in some doubt; see the notes after the results.", "structure": {"cell": {"a": 9.823, "c": 6.229}, "sites": [["Y", "2b", "1/3", "2/3", 0], ["Y", "6c", 0.1246, 0.8754, 0.2037], ["Y", "6c", 0.4582, 0.5418, 0.5208], ["Rh", "6c", 0.1892, 0.8108, 0.7798]], "relaxed_in": "r²SCAN", "starting_structure": "a calculated one from the Materials Project"}, "values": {"barrier_in_all_three_directions_eV": 0.57, "hops_calculated_in_DFT": [{"between": "Y3 and Y3", "length_Å": 3.42, "saddle_above_the_lowest_form_eV": 0.41}, {"between": "Y3 and Y3", "length_Å": 3.68, "direction": "along a", "saddle_above_the_lowest_form_eV": 0.57}], "neighbours_of_the_moving_atom": {"at_the_limiting_saddle": "1 Rh at 2.59 Å, 1 more Rh at 3.30 Å and 4 Y at 3.35 to 3.50 Å", "nearest_other_atom_there": "Rh at 3.42 Å", "nearest_Rh_there_had_they_not_moved": "2.14 Å", "nearest_Rh_when_it_is_on_its_lattice_site": "2 at 2.81 Å"}, "size_correction_in_the_barrier_eV": 0.01, "by_the_learned_potential_alone": {"barrier_in_all_three_directions_eV": 0.53, "energies_along_the_limiting_hop_without_size_correction_eV": [0.0, 0.11, 0.31, 0.46, 0.52, 0.45, 0.31, 0.1, 0.01], "limiting_hop_bows_by_Å": 0.0}}, "ground_state": {"method": "r²SCAN", "program": "dft", "energy_above_hull_meV_per_atom": 6, "magnetic_order": "ferromagnetic"}, "notes_on_the_results": {"notes": ["As the potential relaxes it, without DFT, the vacancy is lowest at Y3. It is 0.48 eV higher at Y1 and 0.71 eV higher at Y2.", "The supercell's net moment is 2.6 μB with the vacancy at rest, and 3.3 at the saddle. Each was started from one pattern of spins, and other states of the spins or orbitals, which weren't searched, could shift the barrier.", "On the potential's vacancy and saddle, r²SCAN found forces of 0.07 eV/Å (rms). Relaxing them in r²SCAN moved atoms by up to 0.08 Å. That took 1 step for the vacancy and 1 step for the saddle.", "Of 10 candidate hops, the potential has a finished band for 2. Those with no finished band include one from Y3 to Y1, of 3.55 Å along ⟨1 −1 0⟩, whose roughly relaxed middle lies at 0.93 eV.", "The easiest path, which crosses the crystal along c, takes 0.41 eV, by a calculation that rests partly on structures which only the potential relaxed.", "In the supercell the potential has 0.52 eV for the saddle that limits its own easiest path, and on the same structures, with no atom moved, a second potential, MACE-MPA-0, has 0.43 eV.", "The remaining notes are on the crystal's structure and ground state.", "The crystal lies 6 meV per atom above another structure of this formula, one built by analogy with a form of Pr₇Ru₃, in space group Pnma.", "DFT often gives a metal weak moments that the real one lacks, so this one's may not be real."]}, "run_times": {"this_property": ["The learned potential PET-OMat, relaxations and nudged elastic bands for a vacancy's hops, then single points of the smaller cell in MACE-MPA-0 (59 atoms, at least 2 paths, minima and saddles relaxed again with 239 atoms): 81 s on 16 vCPUs (AMD EPYC).", "The learned potential PET-OMat, finite-difference Hessian to precondition DFT's steps, 3 runs (59 atoms): 26 to 28 s each on 4 vCPUs (AMD EPYC), summing to 80 s.", "r²SCAN single point, 6 runs (59 atoms, 54 k-points, spin-polarised): 9.1 to 35 min each on 16 vCPUs, summing to 2.0 h.", "Together these used 32 vCPU-hours."]}}